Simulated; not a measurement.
{"material": "CoAl(110) on IrSi(011) (MnP structure)", "family": "metal films on ceramics with which they would react", "design": {"metal": "CoAl(110)", "substrate": "IrSi(011)"}, "interface": "CoAl(110) on IrSi(011) (MnP structure)", "metal_structure": "caesium chloride", "model": "A clean film on a clean face, at 0 K. It is strained to a common cell with at least six of its atoms to a layer, and never to a smaller one or a multiple of that, even where the two lattices match, so it usually meets the face at many different sites. The work of adhesion is the work to part them, or twice the metal's surface energy if that is less. The contact angle follows from it by the Young–Dupré equation.", "method": "r²SCAN+rVV10 with PAW at 450 eV, in the DFT code. The learned potential PET-MAD searched for the face's reconstruction and the film's placing, and DFT relaxed the lowest that it found, with the ceramic's lower half held and the film's outer layers rigid. There is no dipole correction. Each material's crystal and surface energy, and an insulator's band edges, were calculated once beforehand, and aren't among this design's timed runs.", "check_against_measurements": {"summary": "This method failed its check. On 45 pairs that would react, changes in the work of adhesion were 1.3 J/m² from those of liquid drops, mostly read at second hand, where 0.45 was allowed and predicting none gives 0.94. Under half of the large changes had the right sign. The drops' works were divided by 0.78, for temperature. A real drop lies on the products of its reaction, while this film lies on the unreacted crystal. The angle was not scored, and the height and any barrier are unchecked.", "properties": {}}, "warnings": ["The film is perfectly ordered, and none of its elements is let gather at a face. Its contact angle is only formal."], "work_of_adhesion_J_per_m2": 3.41, "work_to_part_J_per_m2": 3.41, "work_to_part_before_sides_relax_J_per_m2": 4.06, "work_to_part_by_PET_MAD_J_per_m2": 2.83, "given_back_as_sides_relax_J_per_m2": {"film": 0.3, "ceramic": 0.35}, "contact_angle_degrees": 74, "metal_surface_energy_J_per_m2": 2.67, "ceramic_surface_energy_mean_of_both_faces_J_per_m2": 2.0, "first_layer_above_highest_ceramic_atom_angstrom": 1.71, "first_layer_to_nearest_ceramic_atom": {"Al–Si": {"least_angstrom": 2.31, "mean_angstrom": 2.73, "film_atoms": 10, "film_atoms_near_the_least": 5, "near_means_within_angstrom": 0.35}, "Al–Ir": {"least_angstrom": 2.55, "mean_angstrom": 2.7, "film_atoms": 10, "film_atoms_near_the_least": 9, "near_means_within_angstrom": 0.35}, "Co–Si": {"least_angstrom": 2.19, "mean_angstrom": 2.35, "film_atoms": 10, "film_atoms_near_the_least": 9, "near_means_within_angstrom": 0.35}, "Co–Ir": {"least_angstrom": 2.61, "mean_angstrom": 2.77, "film_atoms": 10, "film_atoms_near_the_least": 10, "near_means_within_angstrom": 0.35}}, "in_the_top_angstrom_of_a_cell_of_the_bare_face": "2 Si and 4 Ir", "area_angstrom2": 117.1, "film_principal_strains": [0.0618, -0.0177], "angle_as_laid_between_film_shortest_in_plane_bond_and_face_shortest_repeat_degrees": 56.8, "k_mesh": [5, 1, 1], "crystals": ["IrSi is indexed in Pnma, with a = 5.536 Å, b = 3.232 Å, c = 6.268 Å, as DFT relaxed it. It started from the Crystallography Open Database's entry 1527672, which PET-MAD relaxed first.", "CoAl is indexed in Pm-3m, with a = 2.818 Å, as DFT relaxed it. It started from the Materials Project's entry mp-284, which PET-MAD relaxed first."], "structure_relaxed_by_PET_MAD": {"cell_angstrom": [[5.536, 0.0, 0.0], [0.0, 21.156, 0.0], [0.0, 0.0, 25.941]], "elements": ["Si", "Si", "Si", "Si", "Si", "Si", "Ir", "Ir", "Ir", "Ir", "Ir", "Ir", "Ir", "Ir", "Ir", "Ir", "Ir", "Ir", "Si", "Si", "Si", "Si", "Si", "Si", "Si", "Si", "Si", "Si", "Si", "Si", "Ir", "Ir", "Ir", "Ir", "Ir", "Ir", "Ir", "Ir", "Ir", "Ir", "Ir", "Ir", "Si", "Si", "Si", "Si", "Si", "Si", "Si", "Si", "Si", "Si", "Si", "Si", "Ir", "Ir", "Ir", "Ir", "Ir", "Ir", "Ir", "Ir", "Ir", "Ir", "Ir", "Ir", "Si", "Si", "Si", "Si", "Si", "Si", "Al", "Al", "Al", "Al", "Al", "Al", "Al", "Al", "Al", "Al", "Co", "Co", "Co", "Co", "Co", "Co", "Co", "Co", "Co", "Co", "Al", "Al", "Al", "Al", "Al", "Al", "Al", "Al", "Al", "Al", "Co", "Co", "Co", "Co", "Co", "Co", "Co", "Co", "Co", "Co", "Al", "Al", "Al", "Al", "Al", "Al", "Al", "Al", "Al", "Al", "Co", "Co", "Co", "Co", "Co", "Co", "Co", "Co", "Co", "Co", "Al", "Al", "Al", "Al", "Al", "Al", "Al", "Al", "Al", "Al", "Co", "Co", "Co", "Co", "Co", "Co", "Co", "Co", "Co", "Co"], "positions_angstrom": [[4.542, 5.687, 5.501], [4.542, 12.739, 5.501], [4.542, 19.79, 5.501], [3.764, 2.162, 5.5], [3.764, 9.214, 5.5], [3.764, 16.265, 5.5], [0.044, 0.661, 6.12], [0.044, 7.713, 6.12], [0.044, 14.764, 6.12], [2.728, 4.188, 6.122], [2.728, 11.24, 6.122], [2.728, 18.292, 6.122], [5.46, 3.663, 6.328], [5.46, 10.715, 6.328], [5.46, 17.767, 6.328], [2.848, 0.137, 6.325], [2.848, 7.189, 6.325], [2.848, 14.241, 6.325], [1.053, 5.709, 6.996], [1.053, 12.761, 6.996], [1.053, 19.812, 6.996], [1.719, 2.183, 6.997], [1.719, 9.235, 6.997], [1.719, 16.287, 6.997], [4.516, 0.158, 8.15], [4.516, 7.21, 8.15], [4.516, 14.262, 8.15], [3.79, 3.684, 8.152], [3.79, 10.736, 8.152], [3.79, 17.788, 8.152], [0.01, 2.192, 8.902], [0.01, 9.244, 8.902], [0.01, 16.296, 8.902], [2.758, 5.718, 8.902], [2.758, 12.77, 8.902], [2.758, 19.822, 8.902], [5.539, 5.241, 9.161], [5.527, 12.265, 9.207], [5.535, 19.382, 9.095], [2.765, 1.712, 9.161], [2.772, 8.757, 9.162], [2.774, 15.751, 9.171], [1.028, 0.202, 9.966], [1.014, 7.259, 10.004], [1.047, 14.269, 9.966], [1.734, 3.723, 10.0], [1.758, 10.78, 9.958], [1.742, 17.845, 9.785], [3.801, 5.246, 11.073], [3.748, 12.423, 11.075], [3.787, 19.296, 10.95], [4.464, 1.649, 11.051], [4.545, 8.89, 11.08], [4.505, 15.715, 10.944], [-0.025, 3.693, 11.9], [-0.057, 10.884, 12.266], [0.034, 17.849, 11.49], [2.735, 0.109, 11.792], [2.783, 7.308, 11.955], [2.726, 14.469, 12.18], [5.514, 6.814, 12.194], [5.465, 13.884, 12.046], [5.502, 20.652, 12.106], [2.751, 3.14, 12.214], [2.776, 10.382, 12.074], [2.838, 17.193, 11.743], [0.954, 1.536, 12.658], [1.116, 8.858, 12.706], [0.86, 16.054, 12.578], [1.697, 5.222, 12.683], [1.755, 12.456, 12.729], [1.842, 19.12, 12.515], [6.951, 15.166, 14.658], [6.847, 10.951, 14.571], [6.868, 6.947, 14.508], [6.906, 2.914, 14.585], [6.781, 19.867, 14.655], [4.159, 15.242, 14.232], [4.032, 11.088, 14.354], [4.045, 6.889, 14.33], [4.212, 2.826, 14.312], [4.065, 19.838, 14.267], [5.532, 17.318, 14.324], [5.54, 13.027, 14.532], [5.401, 8.976, 14.516], [5.526, 4.934, 14.44], [5.504, 0.761, 14.537], [8.196, 17.846, 14.334], [8.267, 13.159, 14.603], [8.239, 8.941, 14.481], [8.288, 4.836, 14.577], [8.228, 0.88, 14.395], [6.87, 17.519, 16.388], [6.873, 13.217, 16.506], [6.858, 9.006, 16.478], [6.87, 4.848, 16.487], [6.885, 0.659, 16.472], [4.098, 17.524, 16.342], [4.137, 13.241, 16.48], [4.074, 9.02, 16.494], [4.138, 4.833, 16.483], [4.075, 0.633, 16.438], [5.464, 15.398, 16.451], [5.46, 11.102, 16.488], [5.462, 6.936, 16.454], [5.474, 2.739, 16.468], [5.429, 19.663, 16.484], [8.317, 15.382, 16.484], [8.27, 11.118, 16.473], [8.27, 6.916, 16.456], [8.293, 2.742, 16.49], [8.274, 19.653, 16.462], [6.872, 15.392, 18.449], [6.872, 11.16, 18.449], [6.872, 6.929, 18.449], [6.872, 2.698, 18.449], [6.872, 19.623, 18.449], [4.104, 15.392, 18.449], [4.104, 11.16, 18.449], [4.104, 6.929, 18.449], [4.104, 2.698, 18.449], [4.104, 19.623, 18.449], [5.488, 17.507, 18.449], [5.488, 13.276, 18.449], [5.488, 9.045, 18.449], [5.488, 4.814, 18.449], [5.488, 0.583, 18.449], [8.256, 17.507, 18.449], [8.256, 13.276, 18.449], [8.256, 9.045, 18.449], [8.256, 4.814, 18.449], [8.256, 0.583, 18.449], [6.872, 17.507, 20.441], [6.872, 13.276, 20.441], [6.872, 9.045, 20.441], [6.872, 4.814, 20.441], [6.872, 0.583, 20.441], [4.104, 17.507, 20.441], [4.104, 13.276, 20.441], [4.104, 9.045, 20.441], [4.104, 4.814, 20.441], [4.104, 0.583, 20.441], [5.488, 15.392, 20.441], [5.488, 11.16, 20.441], [5.488, 6.929, 20.441], [5.488, 2.698, 20.441], [5.488, 19.623, 20.441], [8.256, 15.392, 20.441], [8.256, 11.16, 20.441], [8.256, 6.929, 20.441], [8.256, 2.698, 20.441], [8.256, 19.623, 20.441]]}, "structure_relaxed_by_DFT": {"cell_angstrom": [[5.536, 0.0, 0.0], [0.0, 21.156, 0.0], [0.0, 0.0, 25.941]], "elements": ["Si", "Si", "Si", "Si", "Si", "Si", "Ir", "Ir", "Ir", "Ir", "Ir", "Ir", "Ir", "Ir", "Ir", "Ir", "Ir", "Ir", "Si", "Si", "Si", "Si", "Si", "Si", "Si", "Si", "Si", "Si", "Si", "Si", "Ir", "Ir", "Ir", "Ir", "Ir", "Ir", "Ir", "Ir", "Ir", "Ir", "Ir", "Ir", "Si", "Si", "Si", "Si", "Si", "Si", "Si", "Si", "Si", "Si", "Si", "Si", "Ir", "Ir", "Ir", "Ir", "Ir", "Ir", "Ir", "Ir", "Ir", "Ir", "Ir", "Ir", "Si", "Si", "Si", "Si", "Si", "Si", "Al", "Al", "Al", "Al", "Al", "Al", "Al", "Al", "Al", "Al", "Co", "Co", "Co", "Co", "Co", "Co", "Co", "Co", "Co", "Co", "Al", "Al", "Al", "Al", "Al", "Al", "Al", "Al", "Al", "Al", "Co", "Co", "Co", "Co", "Co", "Co", "Co", "Co", "Co", "Co", "Al", "Al", "Al", "Al", "Al", "Al", "Al", "Al", "Al", "Al", "Co", "Co", "Co", "Co", "Co", "Co", "Co", "Co", "Co", "Co", "Al", "Al", "Al", "Al", "Al", "Al", "Al", "Al", "Al", "Al", "Co", "Co", "Co", "Co", "Co", "Co", "Co", "Co", "Co", "Co"], "positions_angstrom": [[4.542, 5.687, 5.501], [4.542, 12.739, 5.501], [4.542, 19.79, 5.501], [3.764, 2.162, 5.5], [3.764, 9.214, 5.5], [3.764, 16.265, 5.5], [0.044, 0.661, 6.12], [0.044, 7.713, 6.12], [0.044, 14.764, 6.12], [2.728, 4.188, 6.122], [2.728, 11.24, 6.122], [2.728, 18.292, 6.122], [5.46, 3.663, 6.328], [5.46, 10.715, 6.328], [5.46, 17.767, 6.328], [2.848, 0.137, 6.325], [2.848, 7.189, 6.325], [2.848, 14.241, 6.325], [1.053, 5.709, 6.996], [1.053, 12.761, 6.996], [1.053, 19.812, 6.996], [1.719, 2.183, 6.997], [1.719, 9.235, 6.997], [1.719, 16.287, 6.997], [4.516, 0.158, 8.15], [4.516, 7.21, 8.15], [4.516, 14.262, 8.15], [3.79, 3.684, 8.152], [3.79, 10.736, 8.152], [3.79, 17.788, 8.152], [0.01, 2.192, 8.902], [0.01, 9.244, 8.902], [0.01, 16.296, 8.902], [2.758, 5.718, 8.902], [2.758, 12.77, 8.902], [2.758, 19.822, 8.902], [5.532, 5.231, 9.149], [5.513, 12.289, 9.237], [5.53, 19.369, 9.095], [2.769, 1.713, 9.158], [2.781, 8.758, 9.168], [2.781, 15.764, 9.162], [1.018, 0.206, 9.911], [1.017, 7.261, 9.962], [1.078, 14.286, 9.917], [1.74, 3.735, 9.958], [1.73, 10.782, 9.919], [1.738, 17.843, 9.758], [3.786, 5.214, 11.05], [3.733, 12.352, 11.056], [3.778, 19.248, 10.939], [4.484, 1.613, 11.029], [4.546, 8.841, 11.064], [4.501, 15.677, 10.943], [-0.022, 3.667, 11.845], [-0.028, 10.849, 12.2], [0.026, 17.812, 11.472], [2.729, 0.082, 11.718], [2.772, 7.268, 11.94], [2.725, 14.438, 12.124], [5.517, 6.782, 12.127], [5.47, 13.776, 11.927], [5.5, 20.616, 12.047], [2.749, 3.102, 12.145], [2.783, 10.314, 11.996], [2.826, 17.16, 11.713], [0.968, 1.498, 12.623], [1.112, 8.824, 12.663], [0.873, 15.993, 12.522], [1.681, 5.181, 12.639], [1.775, 12.414, 12.686], [1.831, 19.082, 12.482], [6.974, 15.172, 14.612], [6.848, 10.933, 14.515], [6.878, 6.927, 14.442], [6.923, 2.903, 14.516], [6.799, 19.868, 14.6], [4.136, 15.27, 14.191], [4.028, 11.09, 14.268], [4.061, 6.878, 14.276], [4.229, 2.796, 14.231], [4.078, 19.81, 14.204], [5.542, 17.32, 14.259], [5.55, 13.058, 14.437], [5.4, 8.974, 14.453], [5.532, 4.912, 14.377], [5.5, 0.733, 14.475], [8.206, 17.805, 14.296], [8.284, 13.159, 14.53], [8.244, 8.919, 14.418], [8.324, 4.813, 14.496], [8.24, 0.848, 14.323], [6.878, 17.518, 16.329], [6.882, 13.22, 16.431], [6.866, 9.002, 16.408], [6.885, 4.836, 16.411], [6.895, 0.654, 16.403], [4.109, 17.522, 16.281], [4.144, 13.249, 16.401], [4.078, 9.02, 16.417], [4.148, 4.821, 16.41], [4.086, 0.621, 16.369], [5.476, 15.392, 16.382], [5.463, 11.112, 16.407], [5.472, 6.93, 16.373], [5.487, 2.726, 16.388], [5.433, 19.642, 16.404], [8.331, 15.399, 16.414], [8.275, 11.127, 16.396], [8.275, 6.902, 16.379], [8.305, 2.722, 16.408], [8.28, 19.652, 16.39], [6.88, 15.392, 18.374], [6.88, 11.161, 18.374], [6.88, 6.93, 18.374], [6.88, 2.698, 18.374], [6.88, 19.623, 18.374], [4.112, 15.392, 18.374], [4.112, 11.161, 18.374], [4.112, 6.93, 18.374], [4.112, 2.698, 18.374], [4.112, 19.623, 18.374], [5.496, 17.507, 18.374], [5.496, 13.276, 18.374], [5.496, 9.045, 18.374], [5.496, 4.814, 18.374], [5.496, 0.583, 18.374], [8.264, 17.507, 18.374], [8.264, 13.276, 18.374], [8.264, 9.045, 18.374], [8.264, 4.814, 18.374], [8.264, 0.583, 18.374], [6.88, 17.507, 20.367], [6.88, 13.276, 20.367], [6.88, 9.045, 20.367], [6.88, 4.814, 20.367], [6.88, 0.583, 20.367], [4.112, 17.507, 20.367], [4.112, 13.276, 20.367], [4.112, 9.045, 20.367], [4.112, 4.814, 20.367], [4.112, 0.583, 20.367], [5.496, 15.392, 20.367], [5.496, 11.161, 20.367], [5.496, 6.93, 20.367], [5.496, 2.698, 20.367], [5.496, 19.623, 20.367], [8.264, 15.392, 20.367], [8.264, 11.161, 20.367], [8.264, 6.93, 20.367], [8.264, 2.698, 20.367], [8.264, 19.623, 20.367]]}, "notes_on_the_results": {"warnings": ["By PET-MAD's energies of known phases, these two would react, by 0.14 eV an atom. This is their contact before any new phase has grown."]}, "run_times": ["search of a film's placings with PET-MAD (152 atoms): 144 s on 16 vCPUs (AMD EPYC).", "r²SCAN+rVV10 relaxation of a slab, 5 runs (72 to 152 atoms): 50 to 378 s each on 16 vCPUs (AMD EPYC, Intel Xeon)."]}